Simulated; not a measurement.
{"formula": "K4Nb2Si8O23", "space_group": "P-1", "property": "dielectric response", "method": {"name": "r²SCAN perturbation theory, at 0 K", "program": "dft", "known_error": "In our tests against measurements, in r²SCAN, electronic permittivities under 5, in transition metals' compounds, were typically 10% off (4 crystals), and static ones under 20 were 4% off (85, mostly measured at room temperature)."}, "notes": ["The indices and the reflectance, at normal incidence, hold well below the gap and above the vibrations, and the polarisability is by Clausius and Mossotti's relation. A single permittivity is a mean over directions, and the single index and the reflectance follow from the mean electronic permittivity. The principal indices are listed lowest first, and the birefringence is their spread.", "Tensors have x along a and y in the plane of a and b, and a Born tensor is that of the atom at its site's listed position, with a row for each direction of the field. An element's sites are numbered in the structure's order.", "The listed frequencies are harmonic, at Γ and transverse, with each degenerate set given once. Stability away from Γ wasn't calculated.", "The remaining notes are on the crystal's structure and ground state.", "In a wide-gap oxide of Ti, V, Nb, Ta, Mo or W, the gap in r²SCAN is typically 0 to 15% below the measured edge of absorption, by our tests."], "structure": {"cell": {"a": 6.751, "b": 7.84, "c": 10.969, "alpha": 76.22, "beta": 89.83, "gamma": 72.34}, "sites": [["K", "2i", 0.2768, 0.2503, 0.4737], ["K", "2i", 0.3285, 0.1802, 0.1433], ["Nb", "2i", 0.2145, 0.7838, 0.6989], ["Si", "2i", 0.0188, 0.4077, 0.7822], ["Si", "2i", 0.1782, 0.8045, 0.0134], ["Si", "2i", 0.1746, 0.7968, 0.3801], ["Si", "2i", 0.4773, 0.3234, 0.7705], ["O", "1a", 0, 0, 0], ["O", "2i", 0.0042, 0.3792, 0.2521], ["O", "2i", 0.0497, 0.0079, 0.3114], ["O", "2i", 0.0964, 0.648, 0.3263], ["O", "2i", 0.0808, 0.6442, 0.0831], ["O", "2i", 0.1515, 0.7511, 0.5284], ["O", "2i", 0.2588, 0.7777, 0.8813], ["O", "2i", 0.2611, 0.2752, 0.795], ["O", "2i", 0.372, 0.8019, 0.1032], ["O", "2i", 0.3861, 0.9114, 0.643], ["O", "2i", 0.4205, 0.7583, 0.3475], ["O", "2i", 0.4451, 0.5392, 0.7419]], "relaxed_in": "r²SCAN", "starting_structure": "a calculated one from the Materials Project"}, "values": {"static_permittivity": 8.18, "electronic_permittivity": 2.63, "ionic_permittivity": 5.55, "refractive_index": 1.62, "principal_refractive_indices": [1.605, 1.629, 1.633], "birefringence": 0.029, "reflectance_below_the_gap": 0.056, "electronic_polarisability_Å3_per_formula_unit": 45.1, "static_permittivity_tensor": [[7.81, 0.26, 0.11], [0.26, 8.02, -0.39], [0.11, -0.39, 8.73]], "electronic_permittivity_tensor": [[2.59, -0.03, -0.01], [-0.03, 2.65, -0.01], [-0.01, -0.01, 2.66]], "born_charges_e": [{"site": "K1", "mean": 1.22, "tensor": [[1.34, 0.01, -0.04], [0.03, 1.12, -0.1], [0.03, -0.05, 1.19]]}, {"site": "K2", "mean": 1.22, "tensor": [[1.4, -0.01, 0.03], [0, 1.15, 0.05], [-0.01, 0.03, 1.13]]}, {"site": "Nb", "mean": 5.4, "tensor": [[4.93, -0.22, -0.07], [-0.31, 5.51, -0.01], [0.47, 0.03, 5.76]]}, {"site": "Si1", "mean": 3.26, "tensor": [[3.45, 0.43, -0.15], [0.62, 3.28, 0.01], [-0.16, -0.08, 3.05]]}, {"site": "Si2", "mean": 3.57, "tensor": [[3.09, 0, 0.06], [-0.48, 3.24, 0.04], [-0.26, 0.18, 4.37]]}, {"site": "Si3", "mean": 3.57, "tensor": [[3.05, -0.38, 0.36], [-0.46, 3.81, 0.18], [-0.3, 0.29, 3.86]]}, {"site": "Si4", "mean": 3.4, "tensor": [[3.43, -0.76, 0.02], [-0.18, 3.77, -0.03], [0.07, -0.34, 3.01]]}, {"site": "O1", "mean": -1.88, "tensor": [[-1.39, 0.68, -0.06], [0.95, -2.84, 0.13], [0.05, 0.01, -1.41]]}, {"site": "O2", "mean": -1.85, "tensor": [[-2.09, -0.66, 0.27], [-0.76, -2.2, 0.31], [0.34, 0.36, -1.26]]}, {"site": "O3", "mean": -2.05, "tensor": [[-1.75, 1.13, -0.23], [1.21, -2.99, 0.41], [-0.22, 0.48, -1.4]]}, {"site": "O4", "mean": -1.9, "tensor": [[-1.81, -0.69, -0.58], [-0.72, -2.1, -0.68], [-0.51, -0.65, -1.77]]}, {"site": "O5", "mean": -1.79, "tensor": [[-1.73, -0.43, 0.74], [-0.38, -1.38, 0.37], [0.79, 0.4, -2.27]]}, {"site": "O6", "mean": -2.0, "tensor": [[-1.12, -0.06, -0.44], [-0.03, -1.31, -0.45], [-0.28, -0.62, -3.58]]}, {"site": "O7", "mean": -2.07, "tensor": [[-1.13, 0.09, 0.07], [0.13, -1.28, -0.78], [0.01, -0.75, -3.82]]}, {"site": "O8", "mean": -1.68, "tensor": [[-2.56, 0.28, 0.07], [0.09, -1.45, 0.07], [0.08, 0.11, -1.03]]}, {"site": "O9", "mean": -1.87, "tensor": [[-1.93, 0.18, -0.83], [0.2, -1.32, 0.24], [-0.86, 0.2, -2.36]]}, {"site": "O10", "mean": -1.66, "tensor": [[-2.34, -0.61, 0.56], [-0.71, -1.37, 0.34], [0.48, 0.28, -1.27]]}, {"site": "O11", "mean": -1.85, "tensor": [[-2.12, 0.55, 0.42], [0.63, -1.72, -0.6], [0.48, -0.41, -1.72]]}, {"site": "O12", "mean": -1.98, "tensor": [[-1.42, 0.81, -0.21], [0.64, -3.34, 0.58], [-0.2, 0.55, -1.19]]}], "infrared_active_frequencies_cm-1": [54, 64, 71, 89, 97, 107, 114, 124, 131, 146, 167, 169, 188, 200, 219, 235, 240, 256, 266, 278, 297, 299, 307, 325, 334, 374, 385, 392, 411, 423, 433, 454, 460, 472, 509, 535, 571, 608, 679, 717, 771, 785, 836, 942, 979, 984, 1006, 1012, 1035, 1062, 1081, 1105, 1144, 1188], "permittivity_that_each_adds": [0.55, 0.38, 0.56, 0.19, 0.13, 0.46, 0.15, 0.05, 0.12, 0.09, 0.02, 0.01, 0.03, 0.06, 0.04, 0.02, 0.02, 0.2, 0.06, 0.1, 0.12, 0.32, 0.13, 0.04, 0.21, 0.04, 0.04, 0.13, 0.1, 0.12, 0.04, 0.04, 0.05, 0.03, 0.01, 0.04, 0.01, 0.0, 0.04, 0.08, 0.0, 0.01, 0.07, 0.17, 0.06, 0.19, 0.04, 0.06, 0.04, 0.02, 0.01, 0.02, 0.01, 0.01], "other_optical_frequencies_cm-1": [43, 56, 66, 84, 87, 88, 107, 117, 121, 126, 131, 138, 164, 176, 198, 208, 227, 230, 260, 263, 279, 298, 300, 316, 335, 340, 361, 384, 401, 413, 422, 437, 443, 475, 514, 524, 573, 606, 649, 703, 745, 781, 801, 857, 944, 969, 982, 996, 1013, 1018, 1069, 1097, 1113, 1136], "highest_polar_longitudinal_frequency_cm-1": 1209}, "ground_state": {"method": "r²SCAN", "program": "dft", "energy_above_hull_meV_per_atom": 0, "magnetic_order": "none"}, "notes_on_the_results": {"notes": ["Of the 5.55 that the ions add to the mean permittivity, 0.56 comes from the vibration at 71 cm⁻¹ (kinetic energy 61% K and 31% O), 0.55 from that at 54 cm⁻¹ (58% K and 36% O) and 0.46 from that at 107 cm⁻¹ (49% K and 44% O). The polar vibrations' mean frequency, weighted by what each adds and taken over inverse squares, is 103 cm⁻¹.", "The lowest optical vibration's kinetic energy is 51% O, 27% K, 11% Nb and 11% Si, and the highest one's 81% O and 19% Si.", "The structure's symmetry forbids piezoelectricity."]}, "run_times": {"this_property": ["r²SCAN DFPT Γ-point phonons, permittivity and Born charges with their ground state (37 atoms, 24 k-points, further k-points of its own for the field's response): 3.1 min on 16 vCPUs (Intel Xeon)."]}}